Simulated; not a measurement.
{"defect": "Ge in place of Ga", "place": "0.6 Å into the amorphous InGa₃Zn₂O₈ from interface 1, amorphous InGa₃Zn₂O₈ under amorphous Al₂O₃", "stack": "amorphous Al₂O₃ on amorphous InGa₃Zn₂O₈", "series": ["an impurity on one Ga site of amorphous InGa₃Zn₂O₈ (at atom Ga14) in a stack of amorphous Al₂O₃ on amorphous InGa₃Zn₂O₈, by its element"], "model": "The clean cell has 270 atoms and is 11.0 × 11.0 Å in the plane. It repeats 14 Å of amorphous InGa₃Zn₂O₈ and 11 Å of amorphous Al₂O₃, with no vacuum. The periodic stack has 14 Å of amorphous InGa₃Zn₂O₈ and 11 Å of amorphous Al₂O₃, with two abrupt interfaces and no hydrogen. Both glasses were melted and quenched together, with walls to keep their cations from mixing, on the learned potential NEP89, and then annealed on the learned potential PET-MAD, while a restraint kept the layers from polarising along the normal. This one was chosen from 8 that r²SCAN relaxed, by their energies, gaps, built-in fields and odd coordinations. It was quenched as InGaZnO₄, and Ga then replaced half of the In, evenly in depth and on the sites with fewer neighbours. r²SCAN aged it by keeping whichever of 1022 local disturbances lowered it, and relaxed its atoms and its period at a fixed area. The glass rearranged on that replacement, with atoms moving by up to 2.2 Å, so a site may have other neighbours than in the InGaZnO₄ stack. It is one model of many possible local structures.", "method": "Plane-wave PAW DFT in our DFT code, with waves that fade out about a cutoff of 510 eV and end at 561, the one k-point (¼, ¼, ¼) and 0.01 eV of Gaussian smearing. The meta-GGA r²SCAN and the screened hybrid HSE06 each relaxed all the atoms, at a fixed lattice. The learned potential PET-MAD, which knows no charge, relaxed 50 starts near this site and proposed 20 forms. Rough neutral single points, and then the relaxed states' orbitals, suggested which charges could be stable with the Fermi level between about 0.0 and 4.5 eV on HSE06's scale below. No charge past ±4 was tried, nor past ±2 in a cell that differs from the clean one only by an O atom or an added H. r²SCAN relaxed the likeliest forms, and some that were built by rule, with the charge +1 or 0. In each charge that it held, it also relaxed any new form among the lowest two that another learned potential found from those forms and 32 or more distortions. That search had two rounds, whose starts and forms are counted together, repeats included. The second had more and other distortions, and handed up to twice as many forms to r²SCAN. HSE06 relaxed the lowest of them and further starts, with the charge +1, 0 or −1. Each charge's lowest state was then solved again, in every functional, with a free spin and a search for lower electronic states. A charge counts only if it stays at the defect. Its periodic images are removed by this study's own solution of Komsa and Pasquarello's model, with a Gaussian charge and a fitted dipole between layers of calculated permittivity, lined up at the far atoms. As a check, HSE06 relaxed each state again in a cell of twice the area, without that search. A layer's band edges are calculated apart, in the same functional on a k-mesh, and lined up by the potential at its inner atoms. They are the bulk material's, and lack a thin layer's confinement, though a monolayer's are those of the lone sheet. A crystal's have r²SCAN's shift from spin–orbit coupling, which nothing else has, and a glass's lie in the tails of its bands. No energy has vibrations or temperature.", "known_errors": "Against 10 measured levels of dangling bonds at Si and SiC under SiO₂, HSE06 was 0.58 eV off on average (28% of the gap). That failed our check, as it did no better between like cases than predicting no change. On Si its +1/0 levels were on average 0.31 eV too low (28%), and its 0/−1 levels 0.13 eV too high (12%). On SiC those of a C adatom over a second-layer C, which may not be the measured centre, were 2.01 eV too high (62%). Against 46 measured levels of main-group defects in bulk crystals, placed in the middle of such stacks' channels, HSE06 gave a value for 43, and was 0.13 eV off on average (7% of the gap). That missed our marks, but beat predicting no change between like cases. Against 24 measured levels of transition metals placed likewise, HSE06 was 0.18 eV off on average (13% of the gap). That passed our check. Against 9 measured levels in insulators, which are less surely assigned, HSE06 gave a value for 7, and was 0.54 eV off on average (8% of the insulator's calculated gap), mostly too low. That missed our marks, but beat predicting no change between like cases. Against 36 measured valence offsets at insulators, HSE06 was 0.73 eV off on average (36% of their size), mostly too low. That missed our marks, but beat predicting no change between like cases. HSE06's isotropic hyperfine couplings were a median of 22% from 9 measured ones. That missed our marks, but beat predicting no change between like cases. A 4×4 k-mesh moved r²SCAN's formation energies of seven defects by up to 0.03 eV (about 1%) in a stack on Si that is 12 Å wide, and a Si vacancy's by 0.18 eV (about 5%) in one of 11 Å. The search for forms had one round unless the method says two, and it can miss a lower one, above all in a glass. After one round, a harder search put some charge over 0.1 eV lower in r²SCAN in 18 of 70 random defects, by 0.55 eV on average (19% of those formation energies) and up to 1.3. After two, a third round did so in 8 of 50 others, by 0.47 eV on average (23% of those formation energies) and up to 1.0. A state with fewer than two unpaired electrons had our DFT code's light search for lower electronic states, and its standard one lowered none of 180 such states. In 139 defects, VASP's r²SCAN levels on the same structures differed by 0.02 eV on average (0.8% of the first layer's HSE06 gap).", "notes": ["A level within about 1 eV of an edge of amorphous InGa₃Zn₂O₈ may be that of a carrier which the glass traps by itself, beside the defect.", "In HSE06 the valence band of amorphous Al₂O₃ reaches into the gap of amorphous InGa₃Zn₂O₈, to 0.26 eV, so a level or a Fermi level under that lies in that band.", "At a level outside the gap of amorphous InGa₃Zn₂O₈, one of the two charges would in time give its carrier to those bands. It stays at the defect here, since this thin cell's gap is wider or its own atoms hold it."], "conventions": "Edges, levels and orbitals count from each functional's own valence edge of amorphous InGa₃Zn₂O₈, where that layer comes nearest to the defect. A formation energy has the Fermi level there, and exchanges atoms with Ge and α-Ga. A solid element has its r²SCAN structure, a dense k-mesh, and no spin unless it's Cr, Mn, Fe, Co or Ni. A hybrid's energy for a metal is a doubtful zero, as the program often warned there of an unstable state, and its search lowered Co and Ni by 0.1 to 0.3 eV an atom. Atoms keep their numbers in the clean stack. The near atoms' places count from the defect's centre, with z across the layers. Each is at its periodic image nearest that, so a bond may cross the cell's edge. An IAO charge is an atom's charge in our DFT code's intrinsic atomic orbitals. A distortion includes any shift of whole layers against each other, which so small a cell can exaggerate.", "the_site_in_the_clean_stack_in_HSE06": {"atoms": [{"atom": "Ga14", "bonds_angstrom": ["O 1.817", "O 1.869", "O 1.892", "O 1.929"], "bond_angles_degrees": [89.9, 94.5, 99.4, 109.6, 129.8, 138.6], "iao_charge": 1.12}]}, "band_edges_eV": {"HSE06": {"amorphous InGa₃Zn₂O₈": {"valence": 0.0, "conduction": 2.86}, "amorphous Al₂O₃": {"valence": 0.26, "conduction": 5.7}}, "HISS": {"amorphous InGa₃Zn₂O₈": {"valence": 0.0, "conduction": 3.81}, "amorphous Al₂O₃": {"valence": 0.2, "conduction": 6.7}}, "TASK": {"amorphous InGa₃Zn₂O₈": {"valence": 0.0, "conduction": 2.71}, "amorphous Al₂O₃": {"valence": 0.15, "conduction": 6.27}}, "r²SCAN": {"amorphous InGa₃Zn₂O₈": {"valence": 0.0, "conduction": 1.71}, "amorphous Al₂O₃": {"valence": 0.19, "conduction": 4.56}}}, "lowest held charges as the Fermi level rises through the gap of amorphous InGa₃Zn₂O₈": {"HSE06": ["+1"], "HISS": ["+1"], "TASK": ["+1"], "r²SCAN": ["+1"]}, "charge_transition_levels": [{"charges": "+1/0", "eV": {"HSE06": 4.16, "HISS": 4.86, "TASK": 3.46}, "against amorphous InGa₃Zn₂O₈": {"over the conduction edge": ["HSE06", "HISS", "TASK"]}, "in_HSE06": {"both_charges_can_be_the_lowest": false, "mass_weighted_distortion_angstrom_root_u": 6.3, "note": "The two charges differ in their bonds, so the distortion and any relaxation energy include that rebonding, which may have a barrier.", "from the edges of amorphous InGa₃Zn₂O₈, eV": {"over_valence": 4.16, "under_conduction": -1.3}, "from the edges of amorphous Al₂O₃, eV": {"over_valence": 3.91, "under_conduction": 1.53}, "at the fixed atoms of charge 0": {"vertical_level_eV": 1.89, "relaxation_energy_eV": 2.27}, "eV in a cell of twice the area": 4.16}}, {"charges": "+1/−1", "eV": {"HSE06": 3.51, "HISS": 4.16, "TASK": 2.83}, "against amorphous InGa₃Zn₂O₈": {"over the conduction edge": ["HSE06", "HISS", "TASK"]}, "in_HSE06": {"both_charges_can_be_the_lowest": true, "mass_weighted_distortion_angstrom_root_u": 12.9, "note": "The two charges differ in their bonds, so the distortion and any relaxation energy include that rebonding, which may have a barrier.", "from the edges of amorphous InGa₃Zn₂O₈, eV": {"over_valence": 3.51, "under_conduction": -0.65}, "from the edges of amorphous Al₂O₃, eV": {"over_valence": 3.26, "under_conduction": 2.18}, "eV in a cell of twice the area": 3.55}}, {"charges": "0/−1", "eV": {"HSE06": 2.87, "HISS": 3.45, "TASK": 2.19}, "against amorphous InGa₃Zn₂O₈": {"over the conduction edge": ["HSE06"], "in the gap": ["HISS", "TASK"]}, "in_HSE06": {"both_charges_can_be_the_lowest": false, "mass_weighted_distortion_angstrom_root_u": 10.3, "note": "The two charges differ in their bonds, so the distortion and any relaxation energy include that rebonding, which may have a barrier.", "from the edges of amorphous InGa₃Zn₂O₈, eV": {"over_valence": 2.87, "under_conduction": -0.01}, "from the edges of amorphous Al₂O₃, eV": {"over_valence": 2.61, "under_conduction": 2.83}, "at the fixed atoms of charge −1": {"vertical_level_eV": 1.01, "relaxation_energy_eV": 1.86}, "eV in a cell of twice the area": 2.93}}], "U = E(q+1) + E(q−1) − 2E(q), in eV, by q": {"0": {"HSE06": -1.3, "HISS": -1.41, "TASK": -1.27}}, "charge_states": [{"charge": "+1", "formation_energy_eV": {"HSE06": -1.92, "HISS": -2.37, "r²SCAN": -0.94}, "in_HSE06": {"net_spin_moment_mu_B": 0, "atoms": [{"atom": "Ge271", "bonds_angstrom": {"O264": 1.745, "O138": 1.77, "O84": 1.791, "O260": 1.816}, "bond_angles_degrees": [94.3, 99.3, 99.6, 107.5, 128.1, 131.9], "iao_charge": 1.59}], "new_bonds_angstrom": {"Ga3–O103": 2.15, "O84–Ge271": 1.79, "O138–Ge271": 1.77, "O260–Ge271": 1.82, "O264–Ge271": 1.75}, "largest_move_of_a_host_atom_angstrom": {"within 5 Å": 0.27, "beyond": 0.24}, "included_correction_for_periodic_images_eV": 0.07, "near_atoms_angstrom": {"Ge271": [0.14, -0.16, 0.21], "O264": [-0.02, 1.56, 0.45], "O138": [-0.58, -1.27, -0.96], "O84": [1.82, -0.48, -0.31], "O260": [-0.7, -0.75, 1.72], "Zn59": [1.1, -2.09, -1.67], "Al178": [-0.08, 2.47, 1.97], "O62": [0.95, -2.74, 1.44], "O268": [-3.12, -0.88, -0.29], "O115": [1.76, -0.14, 2.78], "Al180": [-2.86, -0.86, 1.54], "Ga7": [3.26, 0.77, -0.47], "Al157": [0.12, -0.14, 3.45], "Ga3": [-2.36, -1.95, -1.67], "Al192": [-0.66, -2.6, 2.3], "O262": [-0.77, 1.41, 3.17], "O241": [1.25, -1.09, -3.36]}}, "change of HSE06's formation energy in a cell of twice the area, eV": 0.0, "higher_forms_without_the_electronic_search": {"r²SCAN": [{"eV_higher": 1.52, "net_spin_moment_mu_B": 0, "new_bonds_angstrom": {"Ga3–O103": 2.09, "Ga11–O264": 1.9, "Ga29–O261": 2.23, "Ga39–O72": 2.23, "Zn59–O75": 2.21, "O62–Ge271": 1.9, "O84–Ge271": 1.71, "O138–Ge271": 1.73, "O260–Ge271": 1.8}, "broken_bonds_angstrom": {"Zn59–O84": 3.39}}]}}, {"charge": "0", "formation_energy_eV": {"HSE06": 2.24, "HISS": 2.49}, "in_HSE06": {"net_spin_moment_mu_B": 1, "atoms": [{"atom": "Ge271", "bonds_angstrom": {"O264": 1.844, "O84": 1.874, "O260": 1.932, "O138": 1.984}, "bond_angles_degrees": [87.2, 87.2, 97.1, 101.4, 114.9, 167.6], "iao_charge": 1.2}, {"atom": "O82", "bonds_angstrom": {"Al172": 1.879, "Al153": 1.907, "Al171": 2.129, "Al176": 2.157}, "bond_angles_degrees": [87.1, 90.2, 92.4, 96.4, 96.8, 173.0], "iao_charge": -0.87, "iao_charge_in_the_clean_stack": -0.87}, {"atom": "Al149", "bonds_angstrom": {"O105": 1.736, "O134": 1.756, "O204": 1.758, "O130": 1.793}, "bond_angles_degrees": [92.6, 93.0, 114.4, 116.6, 116.8, 118.5], "iao_charge": 1.3, "iao_charge_in_the_clean_stack": 1.29}], "new_bonds_angstrom": {"O82–Al176": 2.16, "O84–Ge271": 1.87, "O138–Ge271": 1.98, "O260–Ge271": 1.93, "O264–Ge271": 1.84}, "broken_bonds_angstrom": {"O82–Al149": 2.57}, "largest_move_of_a_host_atom_angstrom": {"within 5 Å": 0.29, "beyond": 0.22}, "hirshfeld_spins": {"Ge271": 0.42, "O138": 0.15, "O264": 0.14}, "hyperfine_couplings_MHz": [{"atom": "Ge271", "isotope": "Ge-73", "isotropic": -684.8, "principal_values": [-708.4, -674.6, -671.3]}, {"atom": "O264", "isotope": "O-17", "isotropic": -161.3, "principal_values": [-205.4, -139.5, -139.1]}, {"atom": "O138", "isotope": "O-17", "isotropic": -124.8, "principal_values": [-176.7, -99.1, -98.8]}, {"atom": "O84", "isotope": "O-17", "isotropic": -49.3, "principal_values": [-65.6, -41.3, -40.8]}], "localised_orbitals": [{"eV": 2.57, "spin": "up", "filling": 1.0, "share_on_the_near_atoms": 0.87, "largest_shares": {"Ge271": 0.4, "O138": 0.16, "O264": 0.14, "O84": 0.06}}], "included_correction_for_periodic_images_eV": 0.0, "near_atoms_angstrom": {"Ge271": [0.0, 0.0, 0.0], "O264": [0.19, 1.75, 0.54], "O84": [1.78, -0.47, -0.37], "O260": [-0.69, -0.69, 1.66], "O138": [-0.52, -1.73, -0.82], "Zn59": [1.24, -2.11, -1.59], "O268": [-3.08, -0.91, -0.39], "Al178": [0.0, 2.53, 2.08], "Al180": [-2.82, -0.87, 1.45], "O62": [1.0, -2.79, 1.46], "O115": [1.8, -0.12, 2.79], "Ga7": [3.23, 0.73, -0.48], "Ga3": [-2.17, -2.06, -1.59], "Al157": [0.12, -0.12, 3.38], "Al192": [-0.62, -2.55, 2.23], "O262": [-0.77, 1.44, 3.19], "O241": [1.17, -1.06, -3.34], "O134": [3.01, -4.37, 1.26], "Al153": [-3.97, -3.23, 2.53], "O105": [5.05, -2.74, -0.09], "Al149": [4.51, -4.34, 0.34], "Al171": [3.35, -4.79, 3.05], "O130": [4.42, -4.85, -1.37], "O82": [5.34, -4.08, 2.76], "O204": [-5.24, 5.49, 0.73], "Al172": [-5.06, 5.16, 2.51], "Al176": [-5.28, -4.01, 4.89]}}, "change of HSE06's formation energy in a cell of twice the area, eV": 0.0}, {"charge": "−1", "formation_energy_eV": {"HSE06": 5.11, "HISS": 5.94}, "in_HSE06": {"net_spin_moment_mu_B": 0, "atoms": [{"atom": "Ge271", "bonds_angstrom": {"O264": 1.844, "O84": 1.958, "O260": 2.189}, "bond_angles_degrees": [98.2, 102.8, 104.0], "iao_charge": 0.84}, {"atom": "Zn47", "bonds_angstrom": {"O216": 1.856, "O246": 1.971, "O138": 1.976, "O226": 2.044}, "bond_angles_degrees": [90.0, 96.5, 101.2, 106.6, 111.6, 138.5], "iao_charge": 1.55, "iao_charge_in_the_clean_stack": 1.55}, {"atom": "O240", "bonds_angstrom": {"Al164": 1.762, "Al153": 1.802, "Al172": 1.916}, "bond_angles_degrees": [96.5, 124.7, 127.1], "iao_charge": -0.92, "iao_charge_in_the_clean_stack": -0.94}, {"atom": "O82", "bonds_angstrom": {"Al172": 1.895, "Al153": 1.994, "Al171": 2.05, "Al176": 2.085}, "bond_angles_degrees": [87.6, 91.0, 93.2, 94.4, 96.2, 175.1], "iao_charge": -0.87, "iao_charge_in_the_clean_stack": -0.87}, {"atom": "Al149", "bonds_angstrom": {"O105": 1.736, "O204": 1.75, "O134": 1.756, "O130": 1.797}, "bond_angles_degrees": [93.0, 93.1, 113.3, 117.0, 117.1, 119.1], "iao_charge": 1.31, "iao_charge_in_the_clean_stack": 1.29}], "new_bonds_angstrom": {"Ga3–O103": 2.1, "Zn47–O138": 1.98, "O82–Al176": 2.08, "O84–Ge271": 1.96, "O260–Ge271": 2.19, "O264–Ge271": 1.84}, "broken_bonds_angstrom": {"Zn47–O240": 2.98, "O82–Al149": 2.59}, "largest_move_of_a_host_atom_angstrom": {"within 5 Å": 0.98, "beyond": 0.33}, "localised_orbitals": [{"eV": 1.63, "spin": "both", "filling": 1.0, "share_on_the_near_atoms": 0.89, "largest_shares": {"Ge271": 0.41, "O264": 0.13, "O84": 0.12, "O138": 0.1}}], "included_correction_for_periodic_images_eV": 0.05, "near_atoms_angstrom": {"Ge271": [-0.09, 0.36, -0.12], "O84": [1.69, -0.39, -0.41], "O260": [-0.76, -0.68, 1.69], "O264": [0.23, 2.01, 0.62], "O138": [-0.89, -2.35, -1.01], "Zn59": [0.95, -2.11, -1.46], "Al180": [-2.76, -0.87, 1.41], "O268": [-3.11, -0.84, -0.39], "O62": [0.98, -2.78, 1.45], "O115": [1.78, -0.11, 2.78], "Ga7": [3.2, 0.72, -0.48], "Al157": [0.09, -0.12, 3.36], "Al192": [-0.63, -2.51, 2.26], "Al178": [0.02, 2.6, 2.25], "O262": [-0.79, 1.45, 3.23], "Ga3": [-2.5, -1.99, -1.83], "O241": [1.15, -1.17, -3.33], "O226": [-2.29, -2.67, 1.62], "Zn47": [-1.84, -3.78, -0.04], "O216": [-0.43, -4.89, 0.43], "O246": [-3.29, -3.72, -1.37], "O134": [3.03, -4.37, 1.27], "Al153": [-3.9, -3.25, 2.5], "O105": [5.03, -2.72, -0.07], "Al149": [4.52, -4.33, 0.35], "O240": [-3.29, -4.94, 2.29], "Al164": [-1.75, 5.42, 2.84], "Al171": [3.4, -4.77, 3.06], "O130": [4.44, -4.85, -1.37], "O82": [5.31, -4.07, 2.81], "Al172": [-4.98, 5.19, 2.52], "O204": [-5.26, 5.48, 0.75], "Al176": [-5.28, -3.99, 4.85]}}, "change of HSE06's formation energy in a cell of twice the area, eV": 0.07}], "charges_tried_and_not_held": {"r²SCAN": {"0": "an electron lay in the stack's own empty states, wholly or in part"}}, "agreement_of_the_functionals": {"formation_energies_of_one_sign": "3 of 3"}, "run_times": ["r²SCAN relaxation in our DFT code, 10 runs (270 atoms): 85 to 944 s each on 16 vCPUs (AMD EPYC, Intel Xeon).", "search of the defect's forms with the learned potential PET-MAD, 2 runs (270 atoms): 252 to 275 s each on 16 vCPUs (AMD EPYC).", "r²SCAN single point with a search for lower states in our DFT code, 2 runs (270 atoms): 137 to 291 s each on 16 vCPUs (AMD EPYC).", "r²SCAN rough single points on the proposed forms in our DFT code, 3 runs (270 atoms): 164 to 375 s each on 16 vCPUs (Intel Xeon).", "relaxations with a learned potential, and not DFT, 2 runs (270 atoms): 6 to 16 s each on one shared H100.", "HSE06 relaxation in our DFT code, 2 runs (270 to 540 atoms): 25 to 29 s each on one H200.", "HSE06 single point with a search for lower states in our DFT code (270 atoms): 588 s on 32 vCPUs (AMD EPYC).", "HSE06 relaxation in our DFT code, 2 runs (270 atoms): 667 to 808 s each on 16 vCPUs (AMD EPYC, AMD EPYC 9755).", "HSE06 relaxation in our DFT code (270 atoms): 891 s on 32 vCPUs (AMD EPYC).", "HSE06 single point with a search for lower states in our DFT code, 5 runs (270 atoms): 38 to 93 s each on one H100.", "HISS single point with a search for lower states in our DFT code, 3 runs (270 atoms): 51 to 65 s each on one H100.", "HISS single point with a search for lower states in our DFT code (270 atoms): 559 s on 32 vCPUs (AMD EPYC).", "TASK single point with a search for lower states in our DFT code, 3 runs (270 atoms): 14 to 17 s each on one H100.", "TASK single point with a search for lower states in our DFT code (270 atoms): 145 s on 16 vCPUs (AMD EPYC).", "r²SCAN relaxation in our DFT code (270 atoms): 13 s on one H100.", "HSE06 relaxation in our DFT code, 3 runs (540 atoms): 49 to 96 s each on one H100."]}